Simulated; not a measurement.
{"formula": "Sc8MnGa2", "space_group": "Immm", "property": "magnetic ordering temperature, exchange couplings and magnons", "method": {"name": "r²SCAN linear response, with a classical Monte Carlo", "program": "The DFT code and UppASD 6.0.2"}, "notes": ["These values belong to the calculated collinear order, which may well not be the real one, and another order would have others.", "The spins are turned slightly, with all the electrons free to relax, and the energy is mapped on E = −Σ J e·e over pairs of unit vectors, so a positive J favours parallel spins.", "The Curie–Weiss temperature is much rougher than an ordering temperature, and can have the wrong sign where couplings compete.", "A coupling's neighbours are the number of such pairs that an atom of its first site has, on average.", "An element's sites are numbered as they come in the structure.", "The remaining notes are on the crystal's structure and ground state.", "r²SCAN can give a metal moments that are too large, or that the real one lacks, and can choose the wrong order."], "caution": "Some of these results are doubtful; see the notes after them.", "values": {"neel_temperature_K": 339, "mean_field_temperature_K": 479, "curie_weiss_temperature_K": 245, "model_keeps_the_order": true, "magnon_bandwidth_meV": 108, "fastest_magnon_speed_km_per_s": 21, "slowest_magnon_speed_km_per_s": 13, "mean_spins_by_hirshfeld_partitioning_μB": {"Mn": 3.78}, "chief_couplings": [{"pair": "Mn–Mn", "distance_Å": 4.62, "neighbours": 2, "spins": "parallel", "J_meV": 30.3}, {"pair": "Mn–Mn", "distance_Å": 7.43, "neighbours": 2, "spins": "parallel", "J_meV": 13.3}, {"pair": "Mn–Mn", "distance_Å": 8.19, "neighbours": 8, "spins": "opposed", "J_meV": -5.3}, {"pair": "Mn–Mn", "distance_Å": 8.75, "neighbours": 4, "spins": "parallel", "J_meV": 1.6}, {"pair": "Mn–Mn", "distance_Å": 9.23, "neighbours": 2, "spins": "parallel", "J_meV": 1.9}, {"pair": "Mn–Mn", "distance_Å": 10.48, "neighbours": 8, "spins": "opposed", "J_meV": 1.8}]}, "structure": {"cell": {"a": 4.616, "b": 7.432, "c": 13.854}, "sites": [["Sc", "4g", 0, 0.297, 0], ["Sc", "4i", 0, 0, 0.1475], ["Sc", "8l", 0, 0.2179, 0.3484], ["Mn", "2b", 0, 0.5, 0.5], ["Ga", "4j", 0.5, 0, 0.3056]], "relaxed_in": "r²SCAN", "starting_structure": "a calculated one from the Alexandria database"}, "ground_state": {"method": "r²SCAN", "program": "dft", "energy_above_hull_meV_per_atom": 62, "magnetic_order": "antiferromagnetic"}, "notes_on_the_results": {"notes": ["In this calculation it is a metal. The moments on Sc1 (0.77 μB), Sc2 (0.66 μB) and Sc3 (0.40 μB) count as induced, and not as spins. Induced moments are by Hirshfeld's partitioning. The spins of Mn are given the atoms' own moments, by Hirshfeld's partitioning, since the DFT code's figure for the moment that turns with each is much smaller, or of the other sign. The magnons depend on that choice, and are rough.", "All of one atom's couplings add up to: Mn +124 meV. In such a sum each counts as positive where it favours this order. The model fades them out between 12 and 24 Å, and each sum is of the faded ones, though the chief couplings are given whole. In the model, parallel spins lie 30 meV per spin above this order, with the structure held.", "In the model this order is stable against every small turn, so no spiral, canting or other order lies lower.", "The magnons are from linear spin-wave theory without anisotropy. The higher magnons would be broadened by the electrons' spin flips.", "The response is on a k-mesh of 216 points, with a smearing of 0.1 eV.", "A metal's distant couplings converge slowly. In our test on 142 metals of up to 16 atoms, by the force theorem, a k-mesh 1.5 times as fine, with the couplings faded out by 36 Å, changed the mean-field temperature by a median 1%. It changed those stiffnesses and magnon speeds that we would give as values by a median 3%, and one in ten by over 14%, and it reversed the order's stability against small turns in 9 of the metals.", "The remaining notes are on the crystal's structure and ground state.", "The crystal's relaxation moved far from the starting structure."]}, "run_times": {"this_property": ["r²SCAN single point (22 atoms, 30 k-points, spin-polarised, light settings): 21 s on 4 vCPUs (Intel Xeon).", "r²SCAN single point with exchange couplings (22 atoms, 216 k-points, spin-polarised): 9.4 min on 16 vCPUs (Intel Xeon).", "UppASD, classical Heisenberg Monte Carlo temperature scan with the model's ground state and spin waves (2 spins and 238 couplings per cell, supercells of some thousands of spins): 2.5 min on 2 vCPUs (Intel Xeon).", "Together these used 2.6 vCPU-hours."]}}